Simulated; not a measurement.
{"formula": "Ba3Si6O9N4", "space_group": "P3", "property": "quasiparticle band gap", "method": {"name": "G₀W₀ from r²SCAN, without phonons or spin–orbit coupling, but for the values that name the coupling", "program": "dft", "known_error": "In our tests on 11 crystals to which it gave over 7 eV, G₀W₀ from r²SCAN missed the measured band gap by 0.45 eV on average and by up to 0.9, and was too wide in all five oxides and too narrow in three of four fluorides."}, "notes": ["Those differ slightly, which adds to the error of any difference between the runs, and can by itself fail a check.", "For the gap with spin–orbit coupling, each band edge is moved as the coupling moves it in r²SCAN.", "Excitons absorb light below this gap: by some tens of meV in a covalent semiconductor, by up to several tenths of an eV in an oxide, and by 1 to 4 eV where molecular ions or separate groups, such as NO₂⁻ or VO₄³⁻, hold them.", "The DFT code gives the quasiparticle levels, and our own scripts extrapolate them in plane waves and k-points and interpolate them onto a denser mesh of k-points.", "Coordinates of k are in the reciprocal axes of the conventional cell."], "values": {"band_gap_eV": 7.1, "gap_type": "indirect", "valence_top_at": "near k = (0.33, 0.33, 0.27)", "conduction_bottom_at": "Γ", "least_direct_gap_eV": 7.39, "least_direct_gap_at": "Γ", "numerical_error_eV": 0.08, "quasiparticle_weight_at_valence_top": 0.8, "quasiparticle_weight_at_conduction_bottom": 0.86, "gap_between_the_same_states_in_r²SCAN_eV": 5.12, "gap_between_the_same_states_with_bare_exchange_eV": 13.7, "band_gap_with_spin_orbit_eV": 7.1, "least_direct_gap_with_spin_orbit_eV": 7.38}, "structure": {"cell": {"a": 7.256, "c": 6.796}, "sites": [["Ba", "1a", 0, 0, 0], ["Ba", "1b", "1/3", "2/3", 0.1277], ["Ba", "1c", "2/3", "1/3", 0.1891], ["Si", "3d", 0.0403, 0.7868, 0.4843], ["Si", "3d", 0.451, 0.0738, 0.6962], ["O", "3d", 0.0097, 0.7205, 0.257], ["O", "3d", 0.1188, 0.4107, 0.5447], ["O", "3d", 0.3924, 0.016, 0.9226], ["N", "1a", 0, 0, 0.5333], ["N", "3d", 0.4251, 0.2942, 0.6319]], "relaxed_in": "r²SCAN", "starting_structure": "a calculated one from the Materials Project"}, "ground_state": {"method": "r²SCAN", "program": "dft", "energy_above_hull_meV_per_atom": 0, "band_gap_eV": 5.12, "magnetic_order": "none"}, "notes_on_the_results": {"notes": ["On 24 k-points, with the screening and the empty bands cut off at 100 eV, G₀W₀'s gap is an unconverged 6.60 eV. Extrapolating the mesh, from 8 and 24 points, changes that by −0.01 eV. Extrapolating the basis, by runs with harder PAW files and cutoffs of up to 260 eV on a coarser mesh, and by a remainder that is fitted to higher cutoffs in small cells, changes it by +0.50 eV. An edge lies between the mesh's points, where the correction is interpolated. The numerical error is about ±0.08 eV, mostly from the basis.", "Spin–orbit coupling changes r²SCAN's gap by under 0.02 eV."]}, "run_times": {"this_property": ["G₀W₀@r²SCAN quasiparticle energies with their ground state, 2 runs (22 atoms, 768 bands, 100 eV screening cutoff): 18 s (3 k-points) and 23 s (2×2×2 k-mesh) on 4 vCPUs (AMD EPYC).", "G₀W₀@r²SCAN quasiparticle energies with their ground state (22 atoms, 24 k-points, 768 bands, 100 eV screening cutoff): 63 s on 16 vCPUs (Intel Xeon).", "G₀W₀@r²SCAN quasiparticle energies with their ground state (22 atoms, 3 k-points, 821 bands, 105 eV screening cutoff): 9.6 min on 4 vCPUs (AMD EPYC).", "G₀W₀@r²SCAN quasiparticle energies with their ground state, 2 runs (22 atoms, 3 k-points): 2.8 min (1,555 bands, 165 eV screening cutoff) and 15 min (3,013 bands, 260 eV screening cutoff) on 16 vCPUs (AMD EPYC).", "r²SCAN single point with band energies (22 atoms, 4×4×4 k-mesh, bands at 4 k-points): 17 s on 4 vCPUs (Intel Xeon 6975P-C).", "r²SCAN+SOC single point with band energies (22 atoms, 4×4×4 k-mesh, with a search for the band edges over many further k-points): 20 s on 16 vCPUs (AMD EPYC).", "r²SCAN single point with band energies (22 atoms, 4×4×4 k-mesh, bands at 2 k-points): 15 s on 4 vCPUs (AMD EPYC).", "Together these used 5.9 vCPU-hours."]}}